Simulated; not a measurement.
{"material": "amorphous Hf₅₇W₃₈La₅ oxide", "nominal_atomic_percent": {"Hf": 16.99, "La": 1.49, "O": 70.19, "W": 11.33}, "how_its_cells_were_made": "The learned potential PET-MAD-S 1.6 cooled 6 melts of about 100 atoms (starting temperature 4300 to 4500 K) at 94 to 99 K/ps, with its pressure corrected to DFT's, to 45% of their starting temperature, and then to 300 K in a few ps. VASP, in r²SCAN+rVV10 without spin, then relaxed each glass's atoms and volume at 0 K. Springs kept the hot anions from pairing. So fast a quench leaves more disorder than a real glass has, and the composition may really crystallise or unmix.", "cell": "Number 3 of 6. One cell's values scatter about the glass's.", "atoms_in_the_cell": {"Hf": 17, "O": 70, "W": 12}, "structure": {"method": "A learned potential's quench, last relaxed in r²SCAN+rVV10 by our DFT code.", "cubic_cell_side_angstrom": 11.24, "positions_angstrom": {"Hf": [[2.59, 5.83, 3.15], [5.44, 4.25, 3.13], [5.58, 2.7, 8.96], [6.3, 10.52, 11.19], [4.87, 8.28, 8.52], [4.67, 4.84, 11.24], [3.61, 6.19, 6.15], [9.49, 9.56, 1.5], [9.16, 2.96, 8.35], [0.43, 8.31, 4.61], [0.87, 7.9, 1.03], [7.35, 2.38, 0.77], [5.84, 0.92, 3.41], [2.07, 3.02, 10.74], [6.86, 5.63, 8.05], [9.2, 2.77, 3.48], [1.83, 6.21, 9.45]], "O": [[4.12, 0.2, 2.54], [9.09, 4.76, 3.76], [1.42, 1.86, 6.58], [5.92, 1.11, 7.7], [4.34, 5.47, 4.42], [3.97, 4.82, 1.95], [5.33, 0.18, 5.27], [4.93, 6.9, 11.12], [10.65, 0.14, 5.8], [8.03, 10.38, 6.36], [2.36, 7.82, 10.76], [2.92, 10.81, 6.62], [8.54, 1.09, 8.03], [8.78, 3.03, 10.5], [7.37, 10.68, 3.85], [2.13, 7.01, 4.77], [9.33, 2.29, 1.5], [0.07, 8.75, 2.67], [10.72, 6.52, 5.37], [6.67, 5.89, 2.7], [8.93, 5.41, 0.87], [2.43, 9.48, 1.47], [0.73, 9.1, 6.5], [2.52, 1.18, 4.26], [2.32, 4.71, 6.74], [1.51, 10.06, 4.34], [8.78, 1.51, 4.91], [8.9, 7.75, 2.42], [2.34, 2.77, 1.58], [9.44, 5.02, 9.16], [9.6, 0.11, 0.07], [4.8, 2.55, 3.79], [7.28, 3.52, 7.95], [7.76, 7.06, 4.87], [2.65, 5.08, 10.91], [5.85, 4.69, 9.57], [1.28, 0.52, 2.25], [7.2, 2.66, 2.96], [0.97, 6.24, 2.14], [7.24, 10.22, 9.33], [3.92, 9.49, 4.2], [0.28, 6.55, 8.06], [5.61, 9.81, 7.32], [4.1, 8.2, 6.48], [7.73, 9.51, 0.65], [9.78, 9.19, 4.8], [4.07, 2.93, 7.57], [10.63, 1.96, 9.29], [9.76, 11.07, 2.95], [3.4, 6.78, 8.41], [10.23, 4.02, 6.87], [3.51, 7.35, 2.06], [6.53, 0.66, 1.46], [0.84, 1.34, 0.06], [5.44, 5.69, 6.82], [11.2, 2.49, 3.49], [0.07, 6.32, 10.79], [1.39, 4.16, 9.01], [4.11, 3.0, 10.47], [6.11, 3.87, 1.04], [6.49, 7.37, 8.86], [8.65, 6.4, 7.2], [2.07, 4.02, 3.99], [11.22, 3.68, 0.17], [4.62, 9.43, 10.17], [0.56, 11.01, 8.32], [10.64, 8.8, 0.16], [5.19, 9.38, 1.34], [2.24, 1.89, 9.08], [6.46, 1.48, 10.35]], "W": [[2.27, 3.03, 7.62], [4.0, 8.27, 0.61], [10.37, 1.68, 11.08], [1.74, 2.43, 3.25], [4.33, 10.03, 5.83], [8.23, 6.39, 3.38], [10.07, 5.0, 10.88], [0.91, 10.91, 6.67], [10.3, 5.84, 6.95], [2.5, 10.69, 2.9], [9.0, 10.84, 4.6], [7.23, 11.12, 7.79]]}}, "density": {"method": "The volume that VASP's r²SCAN+rVV10 gave after the learned potential's quench.", "known_error": "It was 4% from the measured density (root mean square) in 45 oxide glasses and dense films.", "g_per_cm3": 7.44}, "thermal_conductivity": {"method": "Calculated by the harmonic theory of Allen and Feldman, in r²SCAN+rVV10 without spin, by our plane-wave PAW DFT code. That relaxed the cell's atoms again at its volume, to 0.003 eV/Å, and found its force constants by perturbation theory, at 500 eV and Γ. They were interpolated to 4×4×4 wavevectors, with the long-ranged forces of the Born charges. A mode's diffusivity sums its couplings to the others by the heat flux, and we gave that sum's delta function a Gaussian's standard deviation of 1.1 meV, which is four spacings of the lower half of the modes. The modes have Bose–Einstein statistics, and the structure is frozen at every temperature. Anharmonicity, the long free paths of sound waves, any electrons' heat and a film's interfaces are left out.", "known_error": "It usually reads low, and it failed its check on films. For about 55 bulk oxide glasses at room temperature, it gave a median 0.8 of the measured value, and 0.65 to 1.1 for eight in ten. About a quarter of those were measured as diffusivities, which we multiplied by our own heat capacities. For 19 oxide and nitride films the median was 0.8 too, but that range was 0.5 to 1.6, and it predicted the changes between one laboratory's films no better than assuming none. In–Zn and In–Ga–Zn oxides read 0.45 to 0.75, and no oxide of Hf or Zr could be checked. Other temperatures are nearly unchecked, and the cold values can be much lower still, as Si₃N₄'s was at 100 K.", "at_300_k_w_per_m_k": 0.559, "along_x_y_and_z_at_300_k_w_per_m_k": [0.569, 0.585, 0.523], "by_temperature_w_per_m_k": {"100 K": 0.306, "150 K": 0.401, "200 K": 0.469, "250 K": 0.52, "300 K": 0.559, "400 K": 0.611, "500 K": 0.643, "600 K": 0.663}}, "dielectric_response": {"method": "Perturbation theory in r²SCAN+rVV10 by our DFT code, on a shifted 2×2×2 mesh, with the ions' part from the harmonic modes at Γ. One soft mode can dominate that part in a cell.", "known_error": "These weren't themselves checked against measurements. In 356 oxide cells both constants were a median 2% above those of a method in VASP, whose static constant erred by about 25% against measured oxides. That one was 1.6 to 1.8 times too high for five of nine films with much La or Zr, and only 0.4 to 0.6 of the four highest measured constants, those of Nb₂O₅, SrTa₂O₆, LaLuO₃ and a bismuth borate.", "electronic_dielectric_constant": 3.92, "static_dielectric_constant": 13.7, "mean_born_charges_e": {"Hf": 5.1, "O": -2.18, "W": 5.49}}, "run_times": ["r²SCAN+rVV10 relaxation, perturbation theory with a field and Allen–Feldman sums in our DFT code (99 atoms): 764 s on 16 vCPUs (AMD EPYC)."]}